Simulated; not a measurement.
{"property": "core-level binding energies and their shifts (XPS)", "surface": "bare monoclinic ZrO₂(-111)", "species": "Sn(NMe2)4 (tetrakis(dimethylamido)tin), adsorbed whole. 2 of its N are each bonded to 1 Zr of the surface; its Sn is bonded to 2 O of the surface.", "structure_from": "r²SCAN+rVV10 in our DFT code relaxed it, after a search with a learned potential. It's the lowest structure found in which the adsorbate stays whole, and its reactions, which may lead lower, weren't searched for. In that functional it lies at -3.30 eV from the clean slab and the free adsorbate.", "series": ["Core levels after adsorption of the compounds M(NMe2)4 on bare monoclinic ZrO₂(-111), changing the central atom M", "Core levels after adsorption of Sn(NMe2)4 on bare oxides, changing the oxide", "Core levels after adsorption of Sn(NMe2)4 on monoclinic ZrO₂(-111), changing how the surface is ended"], "slab": "The slab was cut from the bulk crystal, with 3 trilayers, of which the lowest is held. Its back is bare and relaxed. Here its cell has 72 O, 36 Zr, Sn, 8 C, 4 N and 24 H in all, on 1.33 nm², which makes 0.75 of the added species per nm².", "definition": "A binding energy is the energy that takes one electron out of that atom's core shell, with the other electrons relaxed and the nuclei held, as in the main line of an X-ray photoelectron spectrum (XPS). It counts from the clean face's vacuum level, with the substrate's own lines held where they are on the clean face, as spectra are aligned in practice. A measured spectrum counts from the sample's Fermi level, and so lies several eV lower, so it's the distances between the lines here, the substrate's included, that compare with one. A shift is this line less the other, so that a positive one is a higher binding energy. Its initial-state part is the change in the depth of the shell's Kohn–Sham level without a hole, and its final-state part is the rest, which is negative where the hole is better screened. Satellites, multiplets and vibrations are left out.", "method": "Plane-wave PAW DFT in VASP 6.6.1, in r²SCAN, HSE06 and PBEsol, all on that one structure, with a cutoff of 450 eV, real-space projectors, Gaussian smearing of 0.05 eV, the Γ point, and the Coulomb kernel cut off across the vacuum. The PAW files are O, Zr_sv, Sn_d, C, N_GW and H. Each energy is the difference of two self-consistent total energies, with and without the hole (ΔSCF). The hole is spherical and has no spin, and the rest of the core is frozen. The runs have no spin. The electron leaves the slab. Our own classical correction turns the thin slab, with a hole in every cell, into a thick solid with one hole. It treats the hole as a charge in a layered dielectric (after Komsa and Pasquarello, Phys. Rev. Lett. 110, 095505, 2013), whose permittivity is the slab's own answer to a field in r²SCAN. With a hole the bands' fillings are held, with few or no empty bands, so VASP's warnings of too few bands and of their order are expected. The energy is minimised until a step gains under 3 meV, or for at most 16 steps (twice, if those still gain over 30), in PBEsol from the ground state's orbitals, and then in each other functional from the last one's. That aims at the state which grows out of the ground state, though where the hole pulls an empty level down, electrons can drift into it. Charges are Bader's, from critic2, and count the hole's own. They're only a rough guide to a shift, since a hole makes its atom's basin swell, and the border between two atoms of one element moves easily. So a species' gain of Bader electrons overstates what the hole draws from the slab, most of all where its atom is bonded to the surface. A bond here is a distance within about 0.4 Å of the sum of two covalent radii.", "scale": "The calculation gives only differences, so each functional is made to match one measured line of each element, which no shift depends on: Sn 3d5/2 at 484.9 eV from the Fermi level in white tin (as given by the X-Ray Data Booklet), with HSE06 made to match r²SCAN on SnMe4 gas instead; N 1s at 405.52 eV in NH3 gas (as given by Jana and Herbert, 2023); C 1s at 290.84 eV in CH4 gas (as given by Wang and Chong, 2025); Zr 3d5/2 at 178.8 eV from the Fermi level in zirconium (as given by the X-Ray Data Booklet), with HSE06 made to match r²SCAN on ZrCl4 gas instead; O 1s at 539.9 eV in H2O gas (as given by Ozaki et al., 2016). ", "known_errors": "Our lab check was on OH, water and small molecules on oxides, half of them on TiO₂. r²SCAN missed 14 measured shifts between two lines of one element in one sample by 0.30 eV on average, or 11% of their mean size (HSE06 by 0.31 eV and PBEsol by 0.29 eV), and by 1.1 at most, and had the right sign in 14 of the 14 of 0.2 eV or more. It missed 4 distances between lines of unlike elements by 0.34 eV on average, or 0.16% (HSE06 by 0.26 eV and PBEsol by 0.53 eV), and by 0.5 at most. That met our own marks. It had no case like this one, with such a species on this sort of substrate, so these values' errors may be larger. A transition metal's own line in a compound is less sure: r²SCAN missed 6 measured shifts of Ti, Cr, Fe and Co between gases by 0.45 eV on average, or 18% (HSE06 by 0.30 eV). The scale of Sn and Zr is set in a metallic crystal, and carries over to other materials less well. On such scales r²SCAN's binding energies of gases were off from measurements by -0.1 to +0.1 eV for Sn, -1.2 to -0.3 eV for Ti, -1.1 to -0.3 eV for Cr, +0.3 to +0.4 eV for Fe and +0.2 to +0.9 eV for Co (at most 0.3%), and no other element was tested. A distance between such a line and another element's has that error too, and shifts between like compounds should be surer. On the molecules by which we chose the PAW files, r²SCAN's shifts differed on average from those of all-electron PySCF, whose whole core relaxes, by 0.03 eV for Sn (1%; 5 molecules; 0.17 eV in the final-state part alone), 0.04 eV for N (1%; 8 molecules; 0.02 eV in the final-state part alone), 0.05 eV for C (1%; 10 molecules; 0.03 eV in the final-state part alone), 0.05 eV for Zr (2%; 4 molecules; 0.05 eV in the final-state part alone) and 0.03 eV for O (2%; 8 molecules; 0.05 eV in the final-state part alone). In tests on a few insulators and semiconductors, a line moved by 0.03 eV on average and 0.16 at most with the holes twice as far apart, at the same coverage (21 holes, in PBEsol); by 0.03 eV on average and 0.10 at most with a thicker slab (9 holes, in PBEsol); by 0.01 eV on average and 0.08 at most with a finer k-mesh (15 holes, in PBEsol); by 0.03 eV on average and 0.13 at most with a cutoff of 600 eV and exact projectors (9 holes, in r²SCAN). Between our thin slabs of one compound, the distance of the substrate's own lines from each other varies by up to about 0.4 eV (0.7 in SrTiO₃). No shift of a surface species from a free molecule was checked against measurements, and such a one also has the error of the face's vacuum level. The lines are for this coverage, and include the field of the species in the other cells. In three PBEsol tests outside metals, a quarter of the coverage moved a line by 0.14 to 0.37 eV, or 14 to 27% of the species' change to the vacuum level. A line also depends on its structure: bonds 0.02 Å shorter moved one molecule's Hf 4f by 0.22 eV.", "substrate": {"about": "Its own lines are of a hole on one atom near the clean slab's middle, which is only 4 Å under its outermost atoms, moved by their initial-state shifts to the mean of that element's atoms there.", "binding_energy_eV": {"Zr 3d5/2": {"r²SCAN": 186.73, "HSE06": 186.76, "PBEsol": 186.43}, "O 1s": {"r²SCAN": 535.15, "HSE06": 535.18, "PBEsol": 535.34}}, "standard_deviation_of_those_atoms'_levels_in_r²SCAN_eV": {"Zr": 0.09, "O": 0.29}, "electronic_permittivity_in_the_slab's_middle_in_r²SCAN": 4.9, "change_of_the_vacuum_level_from_the_clean_face's_in_r²SCAN_eV": -0.29}, "lines": [{"line": "Sn 3d5/2", "atom": "Sn1", "which_is": "Sn in Sn(NMe2)4, bonded to 4 N, and to 2 O of the surface", "atoms_like_it_with_itself": 1, "bond_lengths_ang": {"N": [2.05, 2.07, 2.17, 2.21], "surface O": [2.24, 2.38]}, "height_over_the_clean_face's_outermost_heavy_atom_ang": 1.7, "binding_energy_eV": {"r²SCAN": 490.92, "HSE06": 491.02, "PBEsol": 490.73}, "shifts": [{"from": "free Sn(NMe2)4's Sn bonded to 4 N", "eV": {"r²SCAN": -0.56, "HSE06": -0.56, "PBEsol": -0.6}, "initial-state_part_in_r²SCAN_eV": 0.5, "final-state_part_in_r²SCAN_eV": -1.06}], "in_r²SCAN": {"bader_charge_without_and_with_the_hole_e": [2.26, 2.48], "species'_gain_of_bader_electrons_with_the_hole": 0.26, "correction_for_the_hole's_images_already_included_eV": 2.66}}, {"line": "N 1s", "atom": "N2", "which_is": "N in Sn(NMe2)4, bonded to 2 C and Sn, and to Zr of the surface", "atoms_like_it_with_itself": 2, "bond_lengths_ang": {"C": [1.47, 1.47], "Sn": [2.17], "surface Zr": [2.31]}, "height_over_the_clean_face's_outermost_heavy_atom_ang": 1.4, "binding_energy_eV": {"r²SCAN": 402.96, "HSE06": 403.05, "PBEsol": 403.15}, "shifts": [{"from": "free Sn(NMe2)4's N bonded to 2 C and Sn", "eV": {"r²SCAN": -0.41, "HSE06": -0.39, "PBEsol": -0.39}, "initial-state_part_in_r²SCAN_eV": 0.79, "final-state_part_in_r²SCAN_eV": -1.2}], "in_r²SCAN": {"bader_charge_without_and_with_the_hole_e": [-1.29, -1.21], "species'_gain_of_bader_electrons_with_the_hole": 0.23, "range_of_the_like_atoms'_initial-state_shifts_from_this_one_eV": [0.0, 0.31], "correction_for_the_hole's_images_already_included_eV": 2.63}}, {"line": "C 1s", "atom": "C3", "which_is": "C in Sn(NMe2)4, bonded to 3 H and N", "atoms_like_it_with_itself": 7, "bond_lengths_ang": {"H": [1.09, 1.1, 1.11], "N": [1.43]}, "height_over_the_clean_face's_outermost_heavy_atom_ang": 2.0, "binding_energy_eV": {"r²SCAN": 290.09, "HSE06": 290.11, "PBEsol": 290.07}, "shifts": [{"from": "free Sn(NMe2)4's C bonded to 3 H and N", "eV": {"r²SCAN": -0.87, "HSE06": -0.87, "PBEsol": -0.87}, "initial-state_part_in_r²SCAN_eV": 0.31, "final-state_part_in_r²SCAN_eV": -1.18}], "in_r²SCAN": {"bader_charge_without_and_with_the_hole_e": [0.4, -0.74], "species'_gain_of_bader_electrons_with_the_hole": 0.12, "range_of_the_like_atoms'_initial-state_shifts_from_this_one_eV": [-0.22, 0.19], "correction_for_the_hole's_images_already_included_eV": 2.71}}, {"line": "C 1s", "atom": "C4", "which_is": "C in Sn(NMe2)4, bonded to 3 H and N", "atoms_like_it_with_itself": 1, "bond_lengths_ang": {"H": [1.09, 1.1, 1.11], "N": [1.46]}, "height_over_the_clean_face's_outermost_heavy_atom_ang": 1.3, "binding_energy_eV": {"r²SCAN": 290.69, "HSE06": 290.73, "PBEsol": 290.62}, "shifts": [{"from": "free Sn(NMe2)4's C bonded to 3 H and N", "eV": {"r²SCAN": -0.28, "HSE06": -0.25, "PBEsol": -0.32}, "initial-state_part_in_r²SCAN_eV": 1.16, "final-state_part_in_r²SCAN_eV": -1.44}], "in_r²SCAN": {"bader_charge_without_and_with_the_hole_e": [0.31, -0.79], "species'_gain_of_bader_electrons_with_the_hole": 0.17, "correction_for_the_hole's_images_already_included_eV": 2.58}}, {"line": "N 1s", "atom": "N5", "which_is": "N in Sn(NMe2)4, bonded to 2 C and Sn", "atoms_like_it_with_itself": 2, "bond_lengths_ang": {"C": [1.43, 1.44], "Sn": [2.07]}, "height_over_the_clean_face's_outermost_heavy_atom_ang": 2.7, "binding_energy_eV": {"r²SCAN": 402.32, "HSE06": 402.34, "PBEsol": 402.51}, "shifts": [{"from": "free Sn(NMe2)4's N bonded to 2 C and Sn", "eV": {"r²SCAN": -1.06, "HSE06": -1.1, "PBEsol": -1.04}, "initial-state_part_in_r²SCAN_eV": -0.16, "final-state_part_in_r²SCAN_eV": -0.9}], "in_r²SCAN": {"bader_charge_without_and_with_the_hole_e": [-1.31, -1.2], "species'_gain_of_bader_electrons_with_the_hole": 0.17, "range_of_the_like_atoms'_initial-state_shifts_from_this_one_eV": [0.0, 0.1], "correction_for_the_hole's_images_already_included_eV": 2.77}}, {"line": "Zr 3d5/2", "atom": "Zr6", "which_is": "surface Zr bonded to 6 O, and to N of the species", "atoms_like_it_with_itself": 2, "bond_lengths_ang": {"O": [2.08, 2.08, 2.17, 2.18, 2.19, 2.37], "species N": [2.31]}, "height_over_the_clean_face's_outermost_heavy_atom_ang": -0.9, "doubt": "Its energy was slow to settle, probably as electrons drifted into a level that the hole pulls down. So every functional's value may include some or all of that transfer, and a measured line may be split, or lie higher. ", "binding_energy_eV": {"r²SCAN": 186.45, "HSE06": 186.53, "PBEsol": 186.13}, "shifts": [{"from": "the substrate's own line", "eV": {"r²SCAN": -0.28, "HSE06": -0.23, "PBEsol": -0.29}, "initial-state_part_in_r²SCAN_eV": -0.25, "final-state_part_in_r²SCAN_eV": -0.03}], "in_r²SCAN": {"bader_charge_without_and_with_the_hole_e": [2.63, 2.63], "range_of_the_like_atoms'_initial-state_shifts_from_this_one_eV": [0.0, 0.2], "correction_for_the_hole's_images_already_included_eV": 2.45}}, {"line": "O 1s", "atom": "O7", "which_is": "surface O bonded to 3 Zr, and to Sn of the species", "atoms_like_it_with_itself": 1, "bond_lengths_ang": {"Zr": [2.16, 2.34, 2.37], "species Sn": [2.38]}, "height_over_the_clean_face's_outermost_heavy_atom_ang": -0.4, "binding_energy_eV": {"r²SCAN": 534.93, "HSE06": 534.94, "PBEsol": 535.08}, "shifts": [{"from": "the substrate's own line", "eV": {"r²SCAN": -0.22, "HSE06": -0.24, "PBEsol": -0.26}, "initial-state_part_in_r²SCAN_eV": -0.1, "final-state_part_in_r²SCAN_eV": -0.12}], "in_r²SCAN": {"bader_charge_without_and_with_the_hole_e": [-1.37, -0.85], "correction_for_the_hole's_images_already_included_eV": 2.43}}, {"line": "O 1s", "atom": "O8", "which_is": "surface O bonded to 2 Zr, and to Sn of the species", "atoms_like_it_with_itself": 1, "bond_lengths_ang": {"Zr": [2.06, 2.17], "species Sn": [2.24]}, "height_over_the_clean_face's_outermost_heavy_atom_ang": 0.1, "binding_energy_eV": {"r²SCAN": 534.49, "HSE06": 534.46, "PBEsol": 534.67}, "shifts": [{"from": "the substrate's own line", "eV": {"r²SCAN": -0.66, "HSE06": -0.72, "PBEsol": -0.67}, "initial-state_part_in_r²SCAN_eV": -0.61, "final-state_part_in_r²SCAN_eV": -0.05}], "in_r²SCAN": {"bader_charge_without_and_with_the_hole_e": [-1.29, -0.81], "correction_for_the_hole's_images_already_included_eV": 2.46}}], "agreement_of_the_functionals": {"shifts_whose_sign_they_agree_on": 8, "shifts_whose_sign_they_disagree_on": 0, "their_mean_span": "0.05 eV, or 8% of the shifts' mean size"}, "clean_face's_top_atoms'_binding_energies_in_r²SCAN_eV": ["O bonded to 2 Zr, 0.0 Å deep: 534.21", "Zr bonded to 6 O, 1.4 Å deep: 186.75", "O bonded to 3 Zr, 0.4 Å deep: 534.88", "Zr bonded to 7 O, 1.4 Å deep: 186.50", "O bonded to 4 Zr, 2.1 Å deep: 535.05", "O bonded to 3 Zr, 0.9 Å deep: 534.73", "O bonded to 3 Zr, 2.5 Å deep: 534.99"], "structure": {"about": "In Å, with z along the outward normal. The atoms with lines are numbered, and the rest of the species and the slab's nearest atoms follow.", "cell_ang": [[11.97, 0.0, 0.0], [-4.981, 11.115, 0.0], [0.0, 0.0, 25.0]], "atoms": ["Sn1 0.00 0.00 0.00", "N2 -0.44 2.10 -0.26", "C3 -2.92 -0.94 0.37", "C4 1.76 -2.37 -0.39", "N5 -1.73 -0.47 1.03", "Zr6 -0.06 1.99 -2.53", "O7 -1.21 -0.02 -2.05", "O8 1.42 0.71 -1.58", "C -2.04 0.10 2.32", "H -3.61 -0.13 0.07", "H -3.50 -1.61 1.02", "H -2.70 -1.52 -0.53", "H -1.18 0.64 2.73", "H -2.31 -0.68 3.05", "H -2.88 0.80 2.28", "C 2.74 0.51 1.31", "N 1.38 0.10 1.52", "C 1.25 -0.72 2.70", "H 2.86 1.03 0.36", "H 3.44 -0.35 1.30", "H 3.08 1.18 2.11", "H 1.49 -0.14 3.61", "H 0.24 -1.11 2.82", "H 1.94 -1.59 2.70", "C -1.80 2.46 0.16", "C 0.51 2.99 0.43", "H -2.54 1.81 -0.31", "H -1.92 2.38 1.24", "H -2.03 3.49 -0.13", "H 1.53 2.77 0.12", "H 0.44 2.88 1.52", "H 0.29 4.03 0.18", "C -0.34 -3.07 0.34", "N 0.34 -2.11 -0.56", "H -1.42 -3.00 0.27", "H -0.05 -2.90 1.39", "H -0.03 -4.08 0.07", "H 2.39 -1.62 -0.88", "H 2.01 -3.40 -0.73", "H 2.05 -2.36 0.67", "Zr 2.61 0.11 -3.15", "O 0.99 1.15 -4.13", "O 1.34 3.53 -2.53", "Zr -3.09 0.36 -3.04", "O -1.85 1.93 -3.76", "O -1.14 3.87 -2.24", "Zr -0.58 -2.15 -2.74", "O 1.39 -1.54 -3.14", "Zr 2.56 -3.34 -3.15", "O 0.63 -3.92 -2.75", "O -1.82 -3.73 -2.12", "O -2.61 -1.63 -3.55", "O -4.78 -2.75 -1.67", "O -4.10 4.69 -1.68", "O 4.46 -3.75 -2.24", "O 4.48 0.05 -2.10", "O -5.02 -0.16 -2.58", "O -4.23 2.17 -2.80", "Zr -5.65 5.54 -2.59", "Zr -3.04 3.86 -3.14", "O 3.81 -1.75 -3.82", "O 3.66 2.04 -3.61", "Zr 0.07 5.38 -2.87", "Zr -3.68 -3.57 -3.11"]}, "run_times": ["the ground state of a slab in VASP, in PBEsol and then r²SCAN and then HSE06, with its answer to a field (145 atoms): 3,904 s on 16 vCPUs (Intel Xeon).", "a core hole of a slab in VASP, in PBEsol and then r²SCAN and then HSE06, 8 runs (145 atoms): 1,667 to 2,578 s each on 16 vCPUs (AMD EPYC, Intel Xeon)."]}